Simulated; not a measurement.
{"formula": "KH2S4", "space_group": "P1", "property": "refractive index and optical absorption", "method": {"name": "r²SCAN+rVV10 by independent particles, moved to HSE06's gap, without excitons, local fields, phonons or spin–orbit coupling", "program": "dft", "known_error": "In our tests on 54 crystals with direct gaps over 1.2 eV, it missed the refractive index measured below the gap by 3% on average, while Abbe numbers were about a quarter too high, and absorption near the edge was often only half the measured."}, "notes": ["Local fields, which are strong in a molecule or a molecular ion, would lower the index most along its bonds, and can halve the birefringence.", "The onsets share the error of HSE06's gap. In our tests on 150 semiconductors to which it gave 1 to 4 eV, HSE06 missed the measured gap by 0.3 eV on average, and was up to about 1 eV too narrow in ionic ones.", "Coordinates of k are in the reciprocal axes of the conventional cell.", "The remaining notes are on the crystal's structure and ground state.", "The gap in r²SCAN+rVV10 is typically 20 to 30% too narrow, by our tests."], "caution": "The crystal's structure or ground state is in some doubt; see the notes after the results.", "structure": {"cell": {"a": 4.619, "b": 7.217, "c": 10.381, "alpha": 60.47, "beta": 81.1, "gamma": 79.53}, "sites": [["K", "1a", 0, 0, 0], ["K", "1a", 0.4943, -0.0202, 0.5062], ["H", "1a", 0.0388, 0.2422, 0.6646], ["H", "1a", 0.5692, 0.7487, 0.3466], ["H", "1a", 0.8484, 0.4459, 0.1634], ["H", "1a", 0.8235, 0.6248, 0.8266], ["S", "1a", 0.3717, 0.335, 0.1211], ["S", "1a", 0.3677, 0.4498, 0.8951], ["S", "1a", 0.5613, 0.5258, 0.1755], ["S", "1a", 0.3032, 0.3226, 0.6261], ["S", "1a", 0.8579, 0.659, 0.3679], ["S", "1a", 0.564, 0.0577, 0.7764], ["S", "1a", 1.058, -0.0706, 0.3105], ["S", "1a", 1.0563, 0.7274, 0.8096]], "relaxed_in": "r²SCAN+rVV10", "starting_structure": "a calculated one from the Alexandria database"}, "values": {"refractive_index_at_long_wavelengths": 2.11, "electronic_permittivity": 4.45, "refractive_index_at_589_nm": 2.29, "refractive_index_at_589_nm_by_polarisation": {"at 46° from c": 1.99, "at 8° from b": 2.38, "at 38° from a": 2.46}, "birefringence_at_long_wavelengths": 0.334, "birefringence_at_589_nm": 0.465, "abbe_number": null, "onset_of_direct_absorption_at_1_per_μm_eV": 2.74, "onset_above_band_gap_eV": 0.1, "onset_of_direct_absorption_at_10_per_μm_eV": 2.85, "direct_absorption_at_589_nm_per_μm": 0, "efficiency_of_an_ideal_solar_cell_0.5_μm_thick_by_direct_absorption_percent": 7.7}, "ground_state": {"method": "r²SCAN+rVV10", "program": "dft", "energy_above_hull_meV_per_atom": 81, "magnetic_order": "none"}, "notes_on_the_results": {"notes": ["Every transition is moved up by 0.76 eV, which makes the least direct gap 2.73 eV, as in HSE06. The band gap in HSE06 is 2.64 eV, and without phonons nothing is absorbed between the two.", "The transition across r²SCAN+rVV10's least direct gap, at the zone-boundary point k = (0, 0.5, 0), is weak: its Kane energy 2|p|²/m is 0.44 eV, as a mean over polarisations. The first transition at that point whose mean Kane energy is 1 eV or more lies 2.31 eV higher.", "The polarisations' onsets lie close together: their spread, from where one reaches 1 per μm to where all do, is 0.07 eV.", "Up to 10 eV, the mean ε₂, smoothed by 0.1 eV, has 5 peaks, of which the lowest in energy and the most prominent are 5.1 at 3.0 eV, 1.6 at 4.0 eV, 4.7 at 6.7 eV and 4.7 at 8.4 eV.", "The mean index rises by 0.2538 from 656 to 486 nm, for an Abbe number of 5.1, which doesn't count, since the crystal absorbs at or near those wavelengths.", "Sunlight (AM1.5G) offers 4.6 mA/cm² above the band gap of 2.64 eV, of which a film 500 nm thick on a mirror, with no reflection at its front, absorbs 3.6 by direct transitions. With only the radiative loss of a perfect absorber with that gap, a film's efficiency would be 7.7%.", "The remaining notes are on the crystal's structure and ground state.", "The crystal's relaxation moved far from the starting structure.", "The crystal's strongest bonds, judged by their lengths, formed layers before its relaxation, and now form a three-dimensional network.", "Started from a learned potential's guess instead, DFT relaxes the crystal into another form, with space group P1 and 21.86 Å³ per atom, which is 3 meV per atom lower."]}, "run_times": {"this_property": ["HSE06 single point with band energies (14 atoms, 40 k-points, bands at 7 k-points): 35 s on 16 vCPUs (Intel Xeon).", "r²SCAN+rVV10 single point with independent-particle optics (14 atoms, 72 k-points, 36-point k-mesh for the optics, 92 bands, k·p interpolation between the k-points): 40 s on 16 vCPUs (Intel Xeon).", "r²SCAN+rVV10 single point with independent-particle optics (14 atoms, 72 k-points, 1 k-point for the optics, 24 empty bands): 20 s on 16 vCPUs (Intel Xeon).", "Together these used 25 vCPU-minutes."]}}